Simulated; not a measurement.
{"formula": "NaCrCl4", "space_group": "C2/c", "property": "effective masses", "method": {"name": "r²SCAN+U+rVV10 without spin–orbit coupling or phonons, as the bare bands' conductivity masses, averaged over each edge's carriers at 300 K", "program": "The DFT code and BoltzTraP2 26.3.1"}, "notes": ["A carrier's mass is the harmonic mean over directions.", "The distance to the next band is the least at one k-point, among the states within 0.1 eV of the edge.", "A density-of-states mass is that of one band with both spins which would hold as many carriers.", "The moments are held in their order, which a real crystal may have lost at 300 K. Another order, even of nearly the same energy, can halve or double a heavy mass.", "These masses can depend strongly on the U, and with the same U two codes differed by a quarter in one of our tests. Real carriers in such a crystal may hop as small polarons, which are left out.", "Coordinates of k are in the reciprocal axes of the conventional cell.", "The remaining notes are on the crystal's structure and ground state.", "In our tests on five chlorides and bromides, the gap in r²SCAN with a U was up to 1.5 eV too narrow.", "r²SCAN+U+rVV10 can choose the wrong magnetic order, or give one to a crystal that really has none."], "caution": "Some of these results are doubtful; see the notes after them.", "structure": {"cell": {"a": 7.078, "b": 15.073, "c": 6.087, "beta": 119.2}, "sites": [["Na", "4e", 0, 0.203, 0.25], ["Cr", "4e", 0, 0.9401, 0.25], ["Cl", "8f", 0.2136, 0.0524, 0.1951], ["Cl", "8f", 0.2304, 0.167, 0.743]], "relaxed_in": "r²SCAN+U+rVV10 (U = 1 eV on Cr)", "starting_structure": "a calculated one from the Alexandria database"}, "values": {"electron_mass_mₑ": 12, "electron_masses_by_direction_mₑ": {"along [101]": 8.7, "at 11° from [10−1]": 9.4, "along b": 38}, "electron_density_of_states_mass_mₑ": 11, "effective_density_of_conduction_states_at_300_K_per_cm3": 9.4e+20, "conduction_bottom_at": "near k = (0.07, 0.99, 0.24)", "distance_to_the_next_conduction_band_of_its_spin_eV": 0.0, "distance_to_the_conduction_bottom_of_the_other_spin_eV": 1.11, "hole_mass_mₑ": 3.2, "hole_masses_by_direction_mₑ": {"at 18° from the normal to the bc plane": 5.6, "across that direction": 2.7}, "hole_density_of_states_mass_mₑ": 1.9, "effective_density_of_valence_states_at_300_K_per_cm3": 6.4e+19, "valence_top_at": "zone-boundary point k = (0, 1, 0)", "distance_to_the_next_valence_band_of_its_spin_eV": 0.07, "distance_to_the_valence_top_of_the_other_spin_eV": 0.11}, "ground_state": {"method": "r²SCAN+U+rVV10", "program": "dft", "energy_above_hull_meV_per_atom": 52, "magnetic_order": "ferromagnetic", "kind_of_order_is_decided_in_this_method": false}, "notes_on_the_results": {"notes": ["HSE06 puts the conduction bottom at zone-boundary point k = (0.5, 0.5, −0.5), so the electrons' masses may differ from these.", "The remaining notes are on the crystal's structure and ground state.", "The magnetic order is undecided, since the lowest states are too close to rank with confidence.", "The gap depends on the order: in r²SCAN+U+rVV10 and on the same k-points, another state, with opposed spins and no net moment, has a gap that is 0.09 eV wider."], "on_the_method": {"known_error": "We have no test on magnets or on bands as narrow as its electrons' and holes', whose masses depend strongly on the functional and the U, and whose real carriers often hop as small polarons."}}, "run_times": {"this_property": ["r²SCAN+U+rVV10 single point with band energies, 6 runs (12 atoms, 160 k-points, spin-polarised): from 13 s (bands at 1 k-point) to 33 s (bands at 320 k-points) on 16 vCPUs (AMD EPYC), summing to 2.5 min.", "BoltzTraP2, band interpolation and Boltzmann transport (12 atoms, 12 bands, 453 irreducible k-points): 7 s on 4 vCPUs (AMD EPYC).", "Together these used 40 vCPU-minutes."]}}